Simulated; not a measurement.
{"formula": "BaB2S4", "space_group": "R-3c", "property": "surface energy and band edges", "of": {"face": "(1 0 -1 7)", "termination": "half a plane of S, with S at 0.30 Å, half a plane of B2S2 at 0.91 Å, BaS at 1.18 Å, B at 1.37 Å, half a plane of S at 1.71 Å and S at 1.86 Å beneath it as cut"}, "method": {"name": "r²SCAN+rVV10 on a slab", "program": "dft"}, "notes": ["The cut isn't flat, but goes round some atoms.", "The cut breaks 8.8 Ba–S (3.14 to 3.63 Å) bonds per nm², for the two new faces together.", "The slab is bare and stoichiometric. A learned potential (PET-OMat) chose its cut and starting positions, from which r²SCAN+rVV10 relaxed it, with its middle held.", "The remaining notes are on the crystal's structure and ground state.", "The gap in r²SCAN+rVV10 is typically 20 to 30% too narrow, by our tests."], "caution": "Some of these results are doubtful; see the notes after them.", "values": {"surface_energy_J_per_m2": null, "ionisation_energy_eV": null, "electron_affinity_eV": null}, "structure": {"cell": {"a": 8.822, "c": 44.863}, "sites": [["Ba", "6a", 0, 0, 0.25], ["Ba", "12c", 0, 0, 0.1506], ["B", "36f", 0.0314, 0.2129, 0.4597], ["S", "36f", 0.0332, 0.2269, 0.5422], ["S", "36f", 0.0374, 0.2796, 0.7971]], "relaxed_in": "r²SCAN+rVV10", "starting_structure": "a calculated one from the Open Quantum Materials Database", "slab": {"atoms": 126, "thickness_A": 14.7, "surface_cell": {"a": 8.82, "b": 23.68, "gamma": 100.7}}}, "ground_state": {"method": "r²SCAN+rVV10", "program": "dft", "energy_above_hull_meV_per_atom": 32, "magnetic_order": "none"}, "notes_on_the_results": {"notes": ["More than 3.5 Å below the face, neighbouring atoms move 0.5 Å against each other as the slab relaxes, so it may no longer be a piece of this crystal. So its figures are unreliable, and none is given as a value.", "The remaining notes are on the crystal's structure and ground state.", "The crystal lies 32 meV per atom above another structure of this formula, a measured one (COD 1510637) in space group Cc."], "on_the_method": {"known_error": "None applies, since it gives no value."}}, "run_times": {"this_property": ["The learned potential PET-OMat, first guess at the structure, which DFT may not use (42 atoms): 17 s on 4 vCPUs (AMD EPYC).", "The learned potential PET-OMat, screening and relaxations of candidate slabs, 5 runs: from 2.9 min (at most 128 atoms, 1 face) to 15 min (at most 128 atoms, 12 faces) on 16 vCPUs (AMD EPYC), summing to 30 min.", "r²SCAN+rVV10 relaxation in a fixed cell, 6 runs (cell with vacuum): from 16 s (42 atoms, 4 k-points, 7 steps) to 4.3 min (126 atoms, 2 k-points, 8 steps) on 16 vCPUs, summing to 11 min.", "r²SCAN+rVV10 single point, 12 runs: from 7 s (42 atoms, 9 k-points, cell with vacuum) to 1.7 min (126 atoms, 6 k-points, cell with vacuum) on 16 vCPUs, summing to 5.2 min.", "r²SCAN+rVV10 single point with band energies, 3 runs: from 7 s (42 atoms, 16 k-points, bands at 1 k-point) to 2.3 min (126 atoms, 6 k-points, bands at 10 k-points, cell with vacuum) on 16 vCPUs, summing to 3.1 min.", "HSE06 single point with band energies (42 atoms, 16 k-points, bands at 3 k-points): 2.1 min on 32 vCPUs (Intel Xeon).", "HSE06 single point, 2 runs (cell with vacuum): 21 s (42 atoms, 4 k-points) and 4.1 min (84 atoms, 2 k-points) on 16 vCPUs.", "Together these used 15 vCPU-hours.", "These runs were for 4 cuts of its faces together."]}}